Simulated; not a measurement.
{"formula": "CoTaSe4", "space_group": "Pmn2_1", "property": "relaxed structure and formation energy", "method": {"name": "r²SCAN+rVV10", "program": "dft", "known_error": "On layered crystals in our tests, it missed measured formation enthalpies by 0.08 eV per atom and volumes by 1.9% on average. Its competing phases and elements may have used any of our builds. Put on one zero, their energies agreed within 0.13 meV per atom in nine of ten, but about one magnetic run in fifty ended in another state."}, "notes": ["A learned potential took the relaxation's first steps, and DFT finished it. No distortion of lower symmetry was looked for, except any that an order of spins or orbitals brings, so the crystal may be unstable against one.", "The values with spin–orbit coupling rest on a further run, with no atom moved. All the others leave it out.", "The hull is built from a list of measured and predicted phases of these elements, in the same method. Most of those were relaxed by a learned potential and then loosely by DFT, which in a few left the potential's cell as it was.", "In our tests the cohesive energies of 22 transition metals missed by 0.4 eV per atom on average, and a compound carries its elements' errors in proportion.", "A label such as Co1 counts that element's sites, in the structure's order.", "The formation energy is relative to ferromagnetic fcc Co (lower in r²SCAN+rVV10 than its usual form), bcc Ta and trigonal Se.", "Our list of phases has no other structure of this formula, so none was compared."], "caution": "Some of these results are doubtful; see the notes after them.", "values": {"formation_energy_eV_per_atom": -0.67, "energy_above_hull_meV_per_atom": 0, "cohesive_energy_eV_per_atom": 4.69, "band_gap_eV": 0.0, "states_at_fermi_level_per_eV_per_atom": 0.12, "unenhanced_sommerfeld_coefficient_mJ_per_K2_per_mol_of_atoms": 0.28, "density_g_per_cm3": 7.36, "volume_Å3_per_atom": 20.9, "magnetic_order": "none", "formation_energy_with_spin_orbit_eV_per_atom": -0.669, "band_gap_with_spin_orbit_eV": 0.0, "states_at_fermi_level_with_spin_orbit_per_eV_per_atom": 0.12, "dimensions_of_bonding": 2, "is_polar": true, "nearest_neighbours_Å": {"Co–Se": 2.36, "Ta–Se": 2.42}, "neighbours": {"Co1 and Co2": "6 Se at 2.36 to 2.45 Å and 2 Ta at 3.00 to 3.01 Å [CoSe₆ octahedron, angles 82 to 106°]", "Ta1 and Ta2": "6 Se at 2.42 to 2.77 Å and 2 Co at 3.00 to 3.01 Å [TaSe₆ octahedron, uneven bonds, angles 81 to 103°; 1 more Se at 3.70 Å]", "Se1 and Se7": "3 Co at 2.36 to 2.37 Å", "Se2 and Se4": "1 Co at 2.42 Å and 2 Ta at 2.54 Å", "Se3 and Se5": "3 Ta at 2.59 to 2.77 Å", "Se6 and Se8": "1 Ta at 2.42 to 2.43 Å and 2 Co at 2.45 Å"}, "shortest_distances_of_other_pairs_Å": {"Co–Co": 3.49, "Ta–Ta": 3.49}, "lowest_mixture_of_other_formulas": [{"formula": "CoSe2", "space_group": "Pnnm", "share_of_atoms": 0.5, "formation_energy_eV_per_atom": -0.363, "structure_is_from": "the Materials Project"}, {"formula": "TaSe2", "space_group": "P6_3/mmc", "share_of_atoms": 0.5, "formation_energy_eV_per_atom": -0.938, "structure_is_from": "the Materials Project"}], "energy_above_that_mixture_meV_per_atom": -19}, "structure": {"cell": {"a": 3.489, "b": 11.709, "c": 12.28}, "sites": [["Co", "2a", 0, 0.0311, 0], ["Co", "2a", 0, 0.2359, 0.4927], ["Ta", "2a", 0, 0.5553, 0.994], ["Ta", "2a", 0, 0.7598, 0.4994], ["Se", "2a", 0, 0.0587, 0.4008], ["Se", "2a", 0, 0.1774, 0.861], ["Se", "2a", 0, 0.3543, 0.1129], ["Se", "2a", 0, 0.3818, 0.632], ["Se", "2a", 0, 0.5588, 0.3818], ["Se", "2a", 0, 0.7097, 0.8627], ["Se", "2a", 0, 0.854, 0.0916], ["Se", "2a", 0, 0.9149, 0.6304]], "relaxed_in": "r²SCAN+rVV10", "before_relaxation": {"source": "a guess, made by putting other elements into another crystal's structure, and relaxing or resizing it with learned potentials", "space_group": "Pmn2_1", "cell": {"a": 3.485, "b": 11.75, "c": 14.55}, "sites": [["Co", "2a", 0, 0.028, 0], ["Co", "2a", 0, 0.2359, 0.4911], ["Ta", "2a", 0, 0.5505, 0.9886], ["Ta", "2a", 0, 0.7581, 0.5028], ["Se", "2a", 0, 0.0588, 0.4142], ["Se", "2a", 0, 0.1785, 0.8857], ["Se", "2a", 0, 0.3539, 0.0983], ["Se", "2a", 0, 0.3859, 0.6056], ["Se", "2a", 0, 0.5616, 0.3932], ["Se", "2a", 0, 0.7097, 0.8821], ["Se", "2a", 0, 0.851, 0.0769], ["Se", "2a", 0, 0.9177, 0.6091]]}}, "notes_on_the_results": {"notes": ["The states at the Fermi level are averaged over about 0.1 eV. Its bands overlap so little that this average may be what gives it most of them, so they and the Sommerfeld coefficient are only rough.", "Through its 6 Se, each Co shares edges with 4 Co and 2 Ta. Through its 6 Se, each Ta shares edges with 2 Co and 4 Ta.", "The strongest bonds, judged by their lengths, form layers, and the shortest contact between those is Se–Se at 3.60 Å.", "No lower state came from starting with parallel or opposed spins.", "Any gap is under 0.05 eV, as the valence and conduction bands touch or nearly do.", "With spin–orbit coupling any gap is at most 0.03 eV.", "Its bands, in r²SCAN+rVV10, touch or overlap only slightly, and that functional can close a real gap."]}, "run_times": {"relaxation_and_ground_state": ["The learned potential PET-OMat, first guess at the structure, which DFT may not use (24 atoms): 13 s on 4 vCPUs (Intel Xeon).", "r²SCAN+rVV10 single point, 17 runs: from 18 s (24 atoms, 90 k-points, light settings) to 2.5 min (48 atoms, 45 k-points, spin-polarised, light settings) on 16 vCPUs (AMD EPYC), summing to 14 min.", "r²SCAN+rVV10 relaxation, 3 runs (24 atoms): from 64 s (108 k-points, 6 steps) to 84 s (180 k-points, 5 steps) on 16 vCPUs (AMD EPYC), summing to 3.8 min.", "r²SCAN+rVV10 single point with band energies, 3 runs (24 atoms, 108 k-points): from 41 s (bands at 22 k-points) to 66 s (bands at 108 k-points) on 16 vCPUs (AMD EPYC), summing to 2.6 min.", "r²SCAN+rVV10 single point with density of states (24 atoms, 48 k-points, 384-point k-mesh for the density of states): 1.9 min on 16 vCPUs (AMD EPYC).", "r²SCAN+rVV10+SOC single point with density of states (24 atoms, 48 k-points, 384-point k-mesh for the density of states): 34 min on 16 vCPUs (AMD EPYC).", "r²SCAN+rVV10+SOC single point with band energies (24 atoms, 48 k-points, bands at 12 k-points): 1.7 min on 16 vCPUs (AMD EPYC).", "Together these used 15 vCPU-hours."]}}